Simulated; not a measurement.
{"material": "amorphous Fe₄₅B₂₇Co₁₅Ta₁₃", "nominal_atomic_percent": {"B": 27.0, "Co": 15.0, "Fe": 45.0, "Ta": 13.0}, "how_its_cells_were_made": "The learned potential PET-OMat-S 1.0 cooled 4 melts of about 100 atoms (starting temperature 3700 to 4400 K) at 100 to 120 K/ps, with its pressure corrected to DFT's, to 45% of their starting temperature, and then to 300 K in a few ps. VASP, in r²SCAN at one k-point, with collinear spin from a ferromagnetic start, then relaxed each glass's atoms and volume at 0 K. So fast a quench leaves more disorder than a real glass has, and the composition may really crystallise or unmix.", "cell": "Number 3 of 4. One cell's values scatter about the glass's.", "atoms_in_the_cell": {"B": 26, "Co": 15, "Fe": 44, "Ta": 13}, "structure": {"method": "A learned potential's quench, relaxed in r²SCAN by VASP.", "cubic_cell_side_angstrom": 10.183, "positions_angstrom": {"B": [[4.49, 4.54, 5.71], [7.21, 1.66, 1.93], [7.39, 6.74, 5.94], [9.6, 1.91, 4.75], [1.16, 6.1, 2.06], [0.71, 4.41, 1.93], [6.9, 4.62, 3.23], [6.53, 7.7, 2.61], [0.4, 1.52, 1.28], [2.4, 8.76, 2.76], [4.91, 5.41, 0.62], [0.69, 3.33, 9.33], [6.56, 0.57, 6.47], [8.4, 4.77, 0.34], [4.63, 8.1, 5.01], [2.14, 1.16, 1.48], [9.66, 5.98, 7.81], [8.24, 7.87, 2.13], [3.37, 2.35, 2.15], [4.82, 6.91, 7.91], [3.41, 6.79, 5.28], [0.82, 0.52, 7.89], [5.2, 9.65, 1.04], [6.44, 0.68, 0.69], [0.4, 3.71, 5.23], [10.12, 8.51, 5.15]], "Co": [[5.19, 4.71, 7.73], [0.42, 7.74, 3.2], [9.25, 5.29, 5.96], [7.09, 2.55, 7.57], [0.6, 5.25, 3.84], [9.76, 3.22, 0.79], [2.69, 9.83, 8.5], [9.13, 1.45, 2.78], [0.8, 1.93, 6.33], [3.27, 3.27, 6.81], [5.15, 2.58, 8.82], [5.04, 10.16, 5.12], [7.84, 3.6, 1.89], [1.92, 2.93, 0.65], [4.7, 7.39, 1.25]], "Fe": [[1.01, 0.01, 10.0], [0.73, 0.21, 4.52], [7.07, 0.45, 8.73], [9.37, 5.86, 1.74], [6.94, 5.97, 1.46], [8.64, 6.65, 9.46], [8.96, 4.12, 8.68], [5.4, 6.54, 6.04], [6.71, 8.44, 4.71], [3.16, 9.56, 1.02], [3.41, 4.06, 9.33], [5.29, 2.4, 6.16], [2.0, 7.59, 0.97], [1.17, 6.83, 5.73], [2.64, 8.74, 4.76], [3.89, 1.38, 0.11], [5.07, 1.05, 2.41], [3.55, 8.28, 6.93], [8.9, 3.77, 3.88], [7.45, 5.72, 7.67], [9.82, 8.19, 0.71], [3.47, 6.43, 9.42], [8.81, 9.34, 3.8], [6.59, 4.44, 9.64], [7.52, 2.35, 10.05], [8.92, 3.06, 6.4], [8.78, 0.49, 0.65], [4.8, 0.52, 7.71], [4.59, 8.74, 9.32], [0.79, 9.92, 2.19], [9.05, 7.69, 6.73], [4.18, 2.93, 4.07], [0.84, 5.35, 10.1], [9.54, 1.76, 8.64], [2.68, 6.83, 3.35], [2.62, 4.74, 4.85], [9.23, 9.22, 8.66], [4.59, 8.83, 3.04], [6.97, 9.84, 2.57], [3.17, 5.8, 7.08], [1.09, 9.16, 6.7], [6.0, 6.61, 9.45], [2.16, 2.03, 8.48], [2.97, 0.58, 3.37]], "Ta": [[6.58, 8.48, 7.4], [3.03, 4.78, 1.86], [1.1, 4.41, 7.38], [8.33, 6.51, 3.93], [5.45, 3.4, 1.6], [6.78, 4.4, 5.49], [2.91, 0.88, 5.95], [7.11, 1.66, 4.38], [7.14, 8.57, 0.24], [5.13, 5.98, 3.57], [1.26, 2.57, 3.3], [1.16, 7.45, 8.53], [8.83, 0.24, 6.36]]}}, "density": {"method": "The volume that VASP's r²SCAN gave after the learned potential's quench.", "known_error": "Against 31 measured amorphous metals it was 3% high on average, and its root-mean-square error in a change was 9%.", "g_per_cm3": 9.4}}